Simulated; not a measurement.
{"formula": "RbScCr2O8", "space_group": "C2/m", "property": "lattice thermal conductivity", "of": {"temperature_K": 600}, "method": {"name": "the phonons' Boltzmann equation with three-phonon, four-phonon and isotope scattering, and wave-like tunnelling between branches, on forces from r²SCAN", "program": "The DFT code, phono3py 4.13 and FourPhonon 1.3, with our own scripts for the force constants", "known_error": "In our tests near 300 K, some in PBEsol, crystals that were too anharmonic for this method or had imaginary modes came out at 0.3 to 4 times the measured value."}, "notes": ["The crystal is taken as perfectly ordered, and any mixing of its elements on one kind of site, as in a solid solution, would usually lower the conductivity, and greatly if their masses differ widely.", "An element's sites are numbered in the order in which the structure lists them.", "Wavevectors q are in the reciprocal axes of the conventional cell.", "The remaining notes are on the crystal's structure and ground state.", "In a chromate or an alkali metal's vanadate, the gap in r²SCAN can be too wide, as four were by 15 to 23% in our tests."], "caution": "Some of these results are doubtful; see the notes after them.", "values": {"conductivity_W_per_m_K": null}, "structure": {"cell": {"a": 9.052, "b": 5.607, "c": 8.099, "beta": 94.37}, "sites": [["Rb", "2a", 0, 0, 0], ["Sc", "2c", 0, 0, 0.5], ["Cr", "4i", 0.3697, 0, 0.7087], ["O", "4i", 0.225, 0, 0.5742], ["O", "4i", 0.3201, 0, 0.8938], ["O", "8j", 0.0299, 0.2576, 0.3187]], "relaxed_in": "r²SCAN", "starting_structure": "a calculated one from the Materials Cloud three-dimensional crystals database, as copied in the data set Massive Atomic Diversity"}, "ground_state": {"method": "r²SCAN", "program": "dft", "energy_above_hull_meV_per_atom": 0, "magnetic_order": "none"}, "notes_on_the_results": {"notes": ["The conductivity isn't settled, since at 600 K the calculated widths of its phonons are on average 33.6% of their frequencies, counting none as over 100%, and we trust this perturbation theory only up to 8%. Without four-phonon scattering, whose calculated rates are unsure once they are so high, the mean width would be 8.9%. The fitted force constants give no imaginary phonon.", "The solution itself came to 0.84 W/(m K), as a mean over directions. That and the figures below may be far off, and count as no values. In our tests, crystals that were too anharmonic mostly came out at 0.4 to 0.9 times their measured conductivities, but CuI at 4 times. The force constants were fitted to the forces in 118 randomly displaced supercells, with Born charges found by perturbation theory with r²SCAN.", "By direction, the solution came to 0.89 W/(m K) along a, 0.88 along b and 0.76 along c.", "The heat capacity is 2.18 MJ/(m³ K). In displacements as large as classical thermal motion's, the cubic forces are 21% of the harmonic ones. The strongest bonds set that figure, which says little of a loosely held atom. Over all the modes, most of which carry little heat, the phonons' widths are on average 33.6% of their frequencies, and would be 8.9% without four-phonon scattering. Four-phonon collisions make 54% of the scattering of those that carry the heat.", "Half of the heat is carried by phonons below 226 cm⁻¹, and nine tenths below 457, in a spectrum that reaches 1038 and whose widest gap runs from 473 to 842. Half is carried by free paths of over 0.30 nm, in modes that hold 6.5% of the heat capacity. Half is carried by phonons that are faster than 2.0 km/s, and half by those that live longer than 0.16 ps. These medians follow whichever modes still carry the heat, so more scattering can raise them.", "By frequency, in steps of 100 cm⁻¹ from zero, the shares of the heat are 28, 18, 24, 16, 4, 0, 0, 0, 3 and 5%, with 1% above 1000. By branch, counted from the lowest at each wavevector, the first 6 carry 7, 6, 8, 2, 2 and 2%, and the other 30 together 73%.", "These are the 8 modes with the largest shares of the heat on this mesh of 630 wavevectors, each with its number of equivalent wavevectors, its frequency, speed and lifetime, and their joint share: branch 3 at q = (0, 0, 1/7), ×2, 22 cm⁻¹, 3.5 km/s, 1.5 ps, 1.4%; branch 3 at q = (0, 1/9, 0), ×2, 37 cm⁻¹, 4.7 km/s, 0.60 ps, 1.2%; branch 3 at q = (1/5, 1/9, 0), ×4, 42 cm⁻¹, 3.7 km/s, 0.51 ps, 1.1%; branch 17 at q = (0, 1/9, 1/7), ×4, 296 cm⁻¹, 5.7 km/s, 0.23 ps, 0.7%; branch 2 at q = (0, 0, 1/7), ×2, 13 cm⁻¹, 2.2 km/s, 2.0 ps, 0.7%; branch 1 at q = (0, 1/9, 1/7), ×4, 18 cm⁻¹, 2.0 km/s, 1.1 ps, 0.7%; branch 1 at q = (0, 0, 1/7), ×2, 10 cm⁻¹, 1.9 km/s, 2.3 ps, 0.6%; branch 3 at q = (1/5, 0, 0), ×2, 22 cm⁻¹, 3.0 km/s, 0.62 ps, 0.6%. The modes nearest Γ also stand for the longer waves that the mesh misses, so their shares, and those of the lowest frequencies, depend on the mesh. The four-phonon rates are sampled at random, so the lifetime and share of a mode that is scattered mostly that way can be far off.", "It would be 41% higher without four-phonon scattering, the same with one isotope of each element, and the same by relaxation times, which treat every collision as resisting the flow. Tunnelling between modes gives 84% of it, or 0.71 W/(m K), which is left out of the shares of the heat above. In grains of 100 nm, whose walls scatter every phonon, it is 0.84 W/(m K), or 100% as much. That includes 0.71 W/(m K) of tunnelling, which was calculated again with the walls' scattering added to the modes' widths. Of the heat in those grains, tunnelling aside, half is carried below 230 cm⁻¹ and nine tenths below 457, and the lowest three branches carry 21%. With tunnelling, the conductivity within such a grain is 0.89 W/(m K) along a, 0.88 along b and 0.76 along c. Tunnelling isn't calculated again for the mean values without four-phonon scattering and with one isotope of each element, but is held at 0.71 W/(m K).", "By the fitted force constants, the lowest optical mode at Γ is 45 cm⁻¹, moving the atoms mostly along a, with 73% of its kinetic energy on Rb and 14% on O; and the lowest mode of the waves that double the cell, at q = (1, 0, 1/2), is 14 cm⁻¹, moving the atoms mostly along b, with 59% of its kinetic energy on Rb and 37% on O (30% on O3). Under 40 cm⁻¹ the fit can be off by tens of cm⁻¹, and can hide a weak instability. A mode can be low because its atoms are heavy, so these shares needn't show which atom is held most loosely.", "At 600 K its phonons are strongly damped. Heat then also shifts their frequencies, which is left out, and can change the value by a third or more. The widths and the four-phonon share may be too high, and the conductivity too low, since the crystal has stiff bonds, with phonons up to 1038 cm⁻¹, and where such bonds swing, as in a molecular ion, this method can overstate four-phonon scattering.", "A separate calculation of its harmonic spectrum, by frozen waves, found no imaginary mode at its own wavevectors."]}, "run_times": {"this_property": ["Drawing of randomly displaced supercells: 2 s on 4 vCPUs (AMD EPYC).", "r²SCAN single point, 80 runs: from 12 s (36 atoms, 6 k-points) to 30 s (60 atoms, 4 k-points) on 4 vCPUs (AMD EPYC), summing to 28 min.", "r²SCAN single point, 42 runs: from 6 s (48 atoms, 2×2×2 k-mesh) to 16 s (60 atoms, 6 k-points) on 16 vCPUs (AMD EPYC), summing to 7.3 min.", "r²SCAN DFPT permittivity and Born charges with their ground state (12 atoms, 75 k-points, further k-points of its own for the field's response): 11 s on 16 vCPUs (AMD EPYC).", "phono3py and FourPhonon, phonon Boltzmann transport with three-phonon scattering and randomly sampled four-phonon processes, after a fit of force constants to given forces (12 atoms, 630 three-phonon q-points): 5.7 min on 16 vCPUs (AMD EPYC).", "Together these used 5.3 vCPU-hours."]}}